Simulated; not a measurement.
{"material": "amorphous La₀.₈Al₀.₂O₁.₂₉N₀.₁₄ on GaN", "family": "amorphous insulators on GaN and silicon carbide", "design": {"channel": "GaN", "host": "La", "guest": "Al", "share": 0.2, "nitrogen": 0.1}, "what": "one periodic stack of amorphous La₀.₈Al₀.₂O₁.₂₉N₀.₁₄ and GaN(0001), with two interfaces", "formula": "Al8Ga120La33H18N127O60", "method": "Quenched from the melt with the learned potential PET-MAD, and partly relaxed in r²SCAN with the channel's inner planes held. The barriers use this stack's line-up, HSE06 edges for the channel, and dielectric-dependent PBE0 edges for the vibrating glass. The channel is two mirrored halves, whose backs are capped with hydrogen and face each other across a gap.", "check_against_measurements": {"summary": "Barriers for holes were compared with 18 photoemission values from three groups, mostly of simple oxides on GaN. A change of insulator within one group's values was 0.63 eV off, against 1.03 eV for predicting no change, but among the metal oxides alone it was hardly better than predicting no change. Barriers for electrons failed the same check (1.6 eV off, no better than no change), and oxynitrides, the interface's own dipole and the other properties are unchecked.", "properties": {"barrier for holes": {"bar": "missed, with an error in a change of 0.63 eV, where 0.5 was allowed and predicting no change gives 1.03", "least_change_taken_as_resolved": "0.65 eV"}}, "failed": {"barrier for electrons": "an error in a change of 1.63 eV, against a bar of 0.50 and 1.60 for predicting no change"}}, "known_limit": "Against 12 measured cases on GaN and SiC, ten of this method's conduction edges were within about 0.8 eV, as often high as low. MgO's was about 3 eV too low, and that of an oxide of Al and Ti 1.5 eV too high. So a change in the barrier for electrons between insulators was no better than predicting none.", "caveats": ["By our own rule, a cell is partly crystallised if its cations' strongest Bragg peak is over half a perfect crystal's. Glassy ones have 0.15 to 0.4 of it, and some lie between.", "The hybrid's gaps of these glasses can miss those of real films by about 2 eV either way. Silica's is 9.9 eV against a measured 8.9 (Afanas'ev and Stesmans, 2000), and MgO's barriers on GaN are 2.3 eV for holes and 0.1 for electrons, against a measured 1.2 and 2.8 (Supardan and colleagues, 2019)."], "against_photoemission": "This very pair wasn't compared. In the check's La₂O₃ on GaN, the barrier for holes is 0.97 eV below one group's measured value. Nitrogen moves the valence edge, and this design may miss by another amount.", "quench_ps": 13.8, "partly_crystallised": false, "strongest_bragg_peak_of_the_cations": 0.329, "barriers_ev": {"electrons": 1.633, "holes": -0.616}, "r2scan_gap_at_one_k_point_ev": 1.015, "largest_force_left_ev_angstrom": 0.142, "structure_from_learned_potential": {"lattice_angstrom": [[9.567, 5.524, 0.0], [-9.567, 5.524, 0.0], [0.0, 0.0, 47.774]], "sites_fractional": [["Ga", 0.0072, 0.5021, 0.5888], ["Ga", 0.1752, 0.8293, 0.5898], ["Ga", 0.0047, 0.999, 0.588], ["Ga", 0.1734, 0.3345, 0.5861], ["Ga", 0.336, 0.6624, 0.5911], ["Ga", 0.3327, 0.166, 0.578], ["Ga", 0.5024, 0.5008, 0.5851], ["Ga", 0.672, 0.8338, 0.586], ["Ga", 0.5035, 0.9987, 0.5805], ["Ga", 0.667, 0.3301, 0.5874], ["Ga", 0.8353, 0.663, 0.5869], ["Ga", 0.8408, 0.1649, 0.5923], ["N", 0.1723, 0.6642, 0.5739], ["N", 0.3367, 0.0001, 0.5731], ["N", 0.1664, 0.1646, 0.572], ["N", 0.3381, 0.5015, 0.5728], ["N", 0.5007, 0.8303, 0.5744], ["N", 0.5021, 0.3331, 0.5732], ["N", 0.67, 0.6654, 0.5728], ["N", 0.8387, 0.0025, 0.5748], ["N", 0.6737, 0.165, 0.5749], ["N", 0.8355, 0.4954, 0.5747], ["N", 0.0058, 0.8311, 0.575], ["N", 0.002, 0.331, 0.5757], ["Ga", 0.1674, 0.6658, 0.5336], ["Ga", 0.3317, 0.9971, 0.5311], ["Ga", 0.1638, 0.1663, 0.5313], ["Ga", 0.3336, 0.501, 0.5326], ["Ga", 0.499, 0.8298, 0.5325], ["Ga", 0.5025, 0.3358, 0.5315], ["Ga", 0.6677, 0.6668, 0.5323], ["Ga", 0.8345, 0.0016, 0.5336], ["Ga", 0.6703, 0.1682, 0.5328], ["Ga", 0.835, 0.5003, 0.5333], ["Ga", 0.001, 0.8331, 0.5337], ["Ga", 0.9995, 0.3332, 0.534], ["N", 0.0, 0.5, 0.5195], ["N", 0.1667, 0.8333, 0.5195], ["N", 0.0, 0.0, 0.5195], ["N", 0.1667, 0.3333, 0.5195], ["N", 0.3333, 0.6667, 0.5195], ["N", 0.3333, 0.1667, 0.5195], ["N", 0.5, 0.5, 0.5195], ["N", 0.6667, 0.8333, 0.5195], ["N", 0.5, 0.0, 0.5195], ["N", 0.6667, 0.3333, 0.5195], ["N", 0.8333, 0.6667, 0.5195], ["N", 0.8333, 0.1667, 0.5195], ["Ga", 0.0, 0.5, 0.4786], ["Ga", 0.1667, 0.8333, 0.4786], ["Ga", 0.0, 0.0, 0.4786], ["Ga", 0.1667, 0.3333, 0.4786], ["Ga", 0.3333, 0.6667, 0.4786], ["Ga", 0.3333, 0.1667, 0.4786], ["Ga", 0.5, 0.5, 0.4786], ["Ga", 0.6667, 0.8333, 0.4786], ["Ga", 0.5, 0.0, 0.4786], ["Ga", 0.6667, 0.3333, 0.4786], ["Ga", 0.8333, 0.6667, 0.4786], ["Ga", 0.8333, 0.1667, 0.4786], ["N", 0.1667, 0.6667, 0.4652], ["N", 0.3333, 1.0, 0.4652], ["N", 0.1667, 0.1667, 0.4652], ["N", 0.3333, 0.5, 0.4652], ["N", 0.5, 0.8333, 0.4652], ["N", 0.5, 0.3333, 0.4652], ["N", 0.6667, 0.6667, 0.4652], ["N", 0.8333, 1.0, 0.4652], ["N", 0.6667, 0.1667, 0.4652], ["N", 0.8333, 0.5, 0.4652], ["N", 0.0, 0.8333, 0.4652], ["N", 1.0, 0.3333, 0.4652], ["Ga", 0.1667, 0.6667, 0.4242], ["Ga", 0.3333, 1.0, 0.4242], ["Ga", 0.1667, 0.1667, 0.4242], ["Ga", 0.3333, 0.5, 0.4242], ["Ga", 0.5, 0.8333, 0.4242], ["Ga", 0.5, 0.3333, 0.4242], ["Ga", 0.6667, 0.6667, 0.4242], ["Ga", 0.8333, 1.0, 0.4242], ["Ga", 0.6667, 0.1667, 0.4242], ["Ga", 0.8333, 0.5, 0.4242], ["Ga", 0.0, 0.8333, 0.4242], ["Ga", 1.0, 0.3333, 0.4242], ["N", 0.0, 0.5, 0.4108], ["N", 0.1667, 0.8333, 0.4108], ["N", 0.0, 0.0, 0.4108], ["N", 0.1667, 0.3333, 0.4108], ["N", 0.3333, 0.6667, 0.4108], ["N", 0.3333, 0.1667, 0.4108], ["N", 0.5, 0.5, 0.4108], ["N", 0.6667, 0.8333, 0.4108], ["N", 0.5, 0.0, 0.4108], ["N", 0.6667, 0.3333, 0.4108], ["N", 0.8333, 0.6667, 0.4108], ["N", 0.8333, 0.1667, 0.4108], ["Ga", 0.0, 0.5, 0.3698], ["Ga", 0.1667, 0.8333, 0.3698], ["Ga", 0.0, 0.0, 0.3698], ["Ga", 0.1667, 0.3333, 0.3698], ["Ga", 0.3333, 0.6667, 0.3698], ["Ga", 0.3333, 0.1667, 0.3698], ["Ga", 0.5, 0.5, 0.3698], ["Ga", 0.6667, 0.8333, 0.3698], ["Ga", 0.5, 0.0, 0.3698], ["Ga", 0.6667, 0.3333, 0.3698], ["Ga", 0.8333, 0.6667, 0.3698], ["Ga", 0.8333, 0.1667, 0.3698], ["N", 0.1667, 0.6667, 0.3564], ["N", 0.3333, 1.0, 0.3564], ["N", 0.1667, 0.1667, 0.3564], ["N", 0.3333, 0.5, 0.3564], ["N", 0.5, 0.8333, 0.3564], ["N", 0.5, 0.3333, 0.3564], ["N", 0.6667, 0.6667, 0.3564], ["N", 0.8333, 1.0, 0.3564], ["N", 0.6667, 0.1667, 0.3564], ["N", 0.8333, 0.5, 0.3564], ["N", 0.0, 0.8333, 0.3564], ["N", 1.0, 0.3333, 0.3564], ["H", 0.3333, 1.0, 0.3351], ["H", 0.1667, 0.1667, 0.3351], ["H", 0.3333, 0.5, 0.3351], ["H", 0.5, 0.8333, 0.3351], ["H", 0.6667, 0.6667, 0.3351], ["H", 0.6667, 0.1667, 0.3351], ["H", 0.8333, 0.5, 0.3351], ["H", 0.0, 0.8333, 0.3351], ["H", 1.0, 0.3333, 0.3351], ["Ga", 0.9964, 0.5164, 0.0022], ["Ga", 0.1491, 0.8152, 1.0], ["Ga", 0.006, 0.0024, 0.0028], ["Ga", 0.1659, 0.3414, 0.9994], ["Ga", 0.3415, 0.6714, 0.9978], ["Ga", 0.3269, 0.1646, 0.9995], ["Ga", 0.503, 0.5033, 0.0032], ["Ga", 0.6761, 0.8345, 0.0002], ["Ga", 0.4948, 0.9975, 0.9977], ["Ga", 0.6597, 0.3312, 0.9994], ["Ga", 0.8483, 0.6661, 0.0008], ["Ga", 0.8366, 0.1676, 0.0026], ["N", 0.1758, 0.667, 0.0144], ["N", 0.3226, 0.9923, 0.0109], ["N", 0.1672, 0.1745, 0.0136], ["N", 0.3351, 0.5045, 0.0134], ["N", 0.5068, 0.8366, 0.0119], ["N", 0.4954, 0.3289, 0.0138], ["N", 0.6771, 0.6684, 0.0133], ["N", 0.8374, 0.0014, 0.0149], ["N", 0.664, 0.1657, 0.0119], ["N", 0.822, 0.4916, 0.0151], ["N", 0.0007, 0.8368, 0.016], ["N", 0.9985, 0.3432, 0.0129], ["Ga", 0.169, 0.6671, 0.0549], ["Ga", 0.3317, 0.9987, 0.0533], ["Ga", 0.1674, 0.1683, 0.0545], ["Ga", 0.3328, 0.501, 0.0543], ["Ga", 0.5006, 0.8337, 0.0535], ["Ga", 0.4996, 0.3323, 0.0546], ["Ga", 0.6689, 0.6676, 0.0545], ["Ga", 0.8336, 0.9994, 0.0552], ["Ga", 0.6657, 0.1666, 0.0538], ["Ga", 0.8312, 0.4984, 0.0554], ["Ga", 0.0002, 0.8337, 0.0558], ["Ga", 0.0005, 0.335, 0.0544], ["N", 0.0, 0.5, 0.0678], ["N", 0.1667, 0.8333, 0.0678], ["N", 0.0, 0.0, 0.0678], ["N", 0.1667, 0.3333, 0.0678], ["N", 0.3333, 0.6667, 0.0678], ["N", 0.3333, 0.1667, 0.0678], ["N", 0.5, 0.5, 0.0678], ["N", 0.6667, 0.8333, 0.0678], ["N", 0.5, 0.0, 0.0678], ["N", 0.6667, 0.3333, 0.0678], ["N", 0.8333, 0.6667, 0.0678], ["N", 0.8333, 0.1667, 0.0678], ["Ga", 0.0, 0.5, 0.1087], ["Ga", 0.1667, 0.8333, 0.1087], ["Ga", 0.0, 0.0, 0.1087], ["Ga", 0.1667, 0.3333, 0.1087], ["Ga", 0.3333, 0.6667, 0.1087], ["Ga", 0.3333, 0.1667, 0.1087], ["Ga", 0.5, 0.5, 0.1087], ["Ga", 0.6667, 0.8333, 0.1087], ["Ga", 0.5, 0.0, 0.1087], ["Ga", 0.6667, 0.3333, 0.1087], ["Ga", 0.8333, 0.6667, 0.1087], ["Ga", 0.8333, 0.1667, 0.1087], ["N", 0.1667, 0.6667, 0.1221], ["N", 0.3333, 1.0, 0.1221], ["N", 0.1667, 0.1667, 0.1221], ["N", 0.3333, 0.5, 0.1221], ["N", 0.5, 0.8333, 0.1221], ["N", 0.5, 0.3333, 0.1221], ["N", 0.6667, 0.6667, 0.1221], ["N", 0.8333, 1.0, 0.1221], ["N", 0.6667, 0.1667, 0.1221], ["N", 0.8333, 0.5, 0.1221], ["N", 0.0, 0.8333, 0.1221], ["N", 1.0, 0.3333, 0.1221], ["Ga", 0.1667, 0.6667, 0.1631], ["Ga", 0.3333, 1.0, 0.1631], ["Ga", 0.1667, 0.1667, 0.1631], ["Ga", 0.3333, 0.5, 0.1631], ["Ga", 0.5, 0.8333, 0.1631], ["Ga", 0.5, 0.3333, 0.1631], ["Ga", 0.6667, 0.6667, 0.1631], ["Ga", 0.8333, 1.0, 0.1631], ["Ga", 0.6667, 0.1667, 0.1631], ["Ga", 0.8333, 0.5, 0.1631], ["Ga", 0.0, 0.8333, 0.1631], ["Ga", 1.0, 0.3333, 0.1631], ["N", 0.0, 0.5, 0.1765], ["N", 0.1667, 0.8333, 0.1765], ["N", 0.0, 0.0, 0.1765], ["N", 0.1667, 0.3333, 0.1765], ["N", 0.3333, 0.6667, 0.1765], ["N", 0.3333, 0.1667, 0.1765], ["N", 0.5, 0.5, 0.1765], ["N", 0.6667, 0.8333, 0.1765], ["N", 0.5, 0.0, 0.1765], ["N", 0.6667, 0.3333, 0.1765], ["N", 0.8333, 0.6667, 0.1765], ["N", 0.8333, 0.1667, 0.1765], ["Ga", 0.0, 0.5, 0.2175], ["Ga", 0.1667, 0.8333, 0.2175], ["Ga", 0.0, 0.0, 0.2175], ["Ga", 0.1667, 0.3333, 0.2175], ["Ga", 0.3333, 0.6667, 0.2175], ["Ga", 0.3333, 0.1667, 0.2175], ["Ga", 0.5, 0.5, 0.2175], ["Ga", 0.6667, 0.8333, 0.2175], ["Ga", 0.5, 0.0, 0.2175], ["Ga", 0.6667, 0.3333, 0.2175], ["Ga", 0.8333, 0.6667, 0.2175], ["Ga", 0.8333, 0.1667, 0.2175], ["N", 0.1667, 0.6667, 0.2309], ["N", 0.3333, 1.0, 0.2309], ["N", 0.1667, 0.1667, 0.2309], ["N", 0.3333, 0.5, 0.2309], ["N", 0.5, 0.8333, 0.2309], ["N", 0.5, 0.3333, 0.2309], ["N", 0.6667, 0.6667, 0.2309], ["N", 0.8333, 1.0, 0.2309], ["N", 0.6667, 0.1667, 0.2309], ["N", 0.8333, 0.5, 0.2309], ["N", 0.0, 0.8333, 0.2309], ["N", 1.0, 0.3333, 0.2309], ["H", 0.3333, 1.0, 0.2522], ["H", 0.1667, 0.1667, 0.2522], ["H", 0.3333, 0.5, 0.2522], ["H", 0.5, 0.8333, 0.2522], ["H", 0.6667, 0.6667, 0.2522], ["H", 0.6667, 0.1667, 0.2522], ["H", 0.8333, 0.5, 0.2522], ["H", 0.0, 0.8333, 0.2522], ["H", 1.0, 0.3333, 0.2522], ["O", 0.4656, 0.5878, 0.7275], ["N", 0.0647, 0.4988, 0.8433], ["Al", 0.4432, 0.7323, 0.733], ["La", 0.3502, 0.9225, 0.6885], ["O", 0.3725, 0.5455, 0.8216], ["La", 0.1817, 0.233, 0.9281], ["O", 0.1698, 0.2354, 0.8744], ["La", 0.0733, 0.0841, 0.8374], ["O", 0.1408, 0.7539, 0.9124], ["O", 0.0133, 0.9921, 0.9636], ["La", 0.4467, 0.254, 0.655], ["La", 0.8167, 0.3491, 0.6544], ["O", 0.1062, 0.1969, 0.7145], ["O", 0.8453, 0.1685, 0.6317], ["O", 0.2546, 0.7518, 0.8082], ["O", 0.4929, 0.0157, 0.9596], ["O", 0.81, 0.6538, 0.6255], ["O", 0.6314, 0.3008, 0.6247], ["O", 0.2176, 0.3288, 0.6228], ["La", 0.69, 0.4265, 0.8998], ["O", 0.4236, 0.0429, 0.7306], ["O", 0.9259, 0.0443, 0.917], ["O", 0.5102, 0.5059, 0.9651], ["O", 0.1516, 0.3592, 0.9614], ["O", 0.8481, 0.1382, 0.9647], ["Al", 0.6836, 0.9298, 0.7467], ["O", 0.9293, 0.6302, 0.8151], ["La", 0.9169, 0.8027, 0.7803], ["La", 0.1292, 0.7756, 0.8508], ["La", 0.7307, 0.6525, 0.8445], ["O", 0.7567, 0.3211, 0.8253], ["O", 0.6022, 0.9154, 0.9139], ["O", 0.5086, 0.5063, 0.6253], ["Al", 0.4871, 0.3499, 0.9508], ["O", 0.9022, 0.9818, 0.6801], ["O", 0.6131, 0.3789, 0.6865], ["O", 0.985, 0.1375, 0.7971], ["La", 0.1207, 0.543, 0.9389], ["La", 0.9941, 0.2288, 0.7518], ["O", 0.7522, 0.6603, 0.9153], ["O", 0.3305, 0.3898, 0.6716], ["La", 0.3433, 0.3423, 0.7202], ["La", 0.4581, 0.7882, 0.8343], ["O", 0.5806, 0.8782, 0.7145], ["La", 0.479, 0.5343, 0.7772], ["Al", 0.8944, 0.4836, 0.8373], ["O", 0.5781, 0.1031, 0.6761], ["N", 0.8764, 0.6381, 0.7488], ["La", 0.9692, 0.7858, 0.9317], ["La", 0.7667, 0.1077, 0.8115], ["La", 0.4787, 0.1387, 0.8487], ["La", 0.3771, 0.4489, 0.8678], ["La", 0.6897, 0.9307, 0.667], ["La", 0.6981, 0.1686, 0.9358], ["La", 0.1574, 0.5175, 0.7981], ["La", 0.0784, 0.1831, 0.6603], ["La", 0.7013, 0.6001, 0.7114], ["O", 0.6888, 0.6101, 0.7987], ["La", 0.0224, 0.8294, 0.6502], ["N", 0.2344, 0.0543, 0.6793], ["Al", 0.3451, 0.4839, 0.6401], ["O", 0.8814, 0.3584, 0.7009], ["O", 0.5543, 0.4015, 0.8579], ["O", 0.8881, 0.3783, 0.9161], ["O", 0.6563, 0.6963, 0.6722], ["O", 0.6951, 0.8773, 0.8316], ["O", 0.1692, 0.6804, 0.6776], ["N", 0.208, 0.8282, 0.6277], ["N", 0.9961, 0.6647, 0.9723], ["O", 0.2858, 0.735, 0.7362], ["O", 0.8772, 0.13, 0.8561], ["Al", 0.6631, 0.662, 0.6372], ["O", 0.8351, 0.9151, 0.7463], ["O", 0.6381, 0.3371, 0.959], ["O", 0.138, 0.9355, 0.7617], ["O", 0.7189, 0.8387, 0.9618], ["O", 0.9697, 0.4243, 0.7654], ["O", 0.5235, 0.0175, 0.8147], ["O", 0.5514, 0.6799, 0.8766], ["O", 0.2386, 0.3883, 0.7628], ["O", 0.6712, 0.8151, 0.6238], ["O", 0.3668, 0.8856, 0.8669], ["La", 0.0362, 0.5894, 0.7198], ["O", 0.9472, 0.7283, 0.6949], ["La", 0.5381, 0.6684, 0.9304], ["La", 0.0088, 0.3392, 0.8785], ["N", 0.5622, 0.3906, 0.7488], ["O", 0.2448, 0.0212, 0.8347], ["O", 0.8563, 0.5518, 0.8675], ["O", 0.2224, 0.4659, 0.9063], ["La", 0.7626, 0.923, 0.8808], ["Al", 0.1856, 0.6599, 0.6413], ["Al", 0.8648, 0.9995, 0.9516], ["O", 0.7332, 0.1032, 0.7567], ["O", 0.332, 0.1996, 0.961], ["O", 0.3451, 0.6857, 0.9583], ["N", 0.3277, 0.6318, 0.6302], ["La", 0.0426, 0.9548, 0.7165], ["O", 0.9447, 0.8625, 0.8582], ["La", 0.638, 0.2222, 0.7205], ["O", 0.5522, 0.1594, 0.8972], ["La", 0.3366, 0.9282, 0.772], ["La", 0.3907, 0.912, 0.9158], ["La", 0.76, 0.4462, 0.7783], ["O", 0.0363, 0.0195, 0.6254], ["O", 0.0168, 0.5166, 0.6281], ["O", 0.4531, 0.3826, 0.9161], ["O", 0.5352, 0.7953, 0.7664]]}, "structure_after_r2scan": {"lattice_angstrom": [[9.567, 5.524, 0.0], [-9.567, 5.524, 0.0], [0.0, 0.0, 47.774]], "sites_fractional": [["Ga", 0.0048, 0.5013, 0.5888], ["Ga", 0.1735, 0.8285, 0.5901], ["Ga", 0.0023, 0.9974, 0.5878], ["Ga", 0.1713, 0.3329, 0.5862], ["Ga", 0.333, 0.6601, 0.5913], ["Ga", 0.3306, 0.1661, 0.5791], ["Ga", 0.5006, 0.5005, 0.5853], ["Ga", 0.6699, 0.8334, 0.5862], ["Ga", 0.5009, 0.9979, 0.5819], ["Ga", 0.6645, 0.3289, 0.5876], ["Ga", 0.8332, 0.6625, 0.5873], ["Ga", 0.8384, 0.1641, 0.5923], ["N", 0.1705, 0.6631, 0.5737], ["N", 0.3351, 0.0005, 0.5732], ["N", 0.1644, 0.1636, 0.5718], ["N", 0.3363, 0.5004, 0.5727], ["N", 0.4984, 0.8297, 0.5746], ["N", 0.5004, 0.3328, 0.5731], ["N", 0.6684, 0.6651, 0.5728], ["N", 0.8366, 0.0017, 0.5745], ["N", 0.6713, 0.1638, 0.5747], ["N", 0.8332, 0.4948, 0.5746], ["N", 0.0035, 0.8295, 0.5748], ["N", 0.0005, 0.3306, 0.5756], ["Ga", 0.1672, 0.6656, 0.5338], ["Ga", 0.3319, 0.9976, 0.5317], ["Ga", 0.164, 0.1664, 0.5316], ["Ga", 0.3334, 0.501, 0.5329], ["Ga", 0.4988, 0.8301, 0.5331], ["Ga", 0.502, 0.3355, 0.5319], ["Ga", 0.6677, 0.6668, 0.5326], ["Ga", 0.8343, 0.0015, 0.5338], ["Ga", 0.6696, 0.1676, 0.5332], ["Ga", 0.8347, 0.5003, 0.5337], ["Ga", 0.0006, 0.8327, 0.534], ["Ga", 0.9994, 0.3332, 0.5343], ["N", 0.0, 0.5, 0.5195], ["N", 0.1667, 0.8333, 0.5195], ["N", 0.0, 0.0, 0.5195], ["N", 0.1667, 0.3333, 0.5195], ["N", 0.3333, 0.6667, 0.5195], ["N", 0.3333, 0.1667, 0.5195], ["N", 0.5, 0.5, 0.5195], ["N", 0.6667, 0.8333, 0.5195], ["N", 0.5, 0.0, 0.5195], ["N", 0.6667, 0.3333, 0.5195], ["N", 0.8333, 0.6667, 0.5195], ["N", 0.8333, 0.1667, 0.5195], ["Ga", 0.0, 0.5, 0.4786], ["Ga", 0.1667, 0.8333, 0.4786], ["Ga", 0.0, 0.0, 0.4786], ["Ga", 0.1667, 0.3333, 0.4786], ["Ga", 0.3333, 0.6667, 0.4786], ["Ga", 0.3333, 0.1667, 0.4786], ["Ga", 0.5, 0.5, 0.4786], ["Ga", 0.6667, 0.8333, 0.4786], ["Ga", 0.5, 0.0, 0.4786], ["Ga", 0.6667, 0.3333, 0.4786], ["Ga", 0.8333, 0.6667, 0.4786], ["Ga", 0.8333, 0.1667, 0.4786], ["N", 0.1667, 0.6667, 0.4652], ["N", 0.3333, 1.0, 0.4652], ["N", 0.1667, 0.1667, 0.4652], ["N", 0.3333, 0.5, 0.4652], ["N", 0.5, 0.8333, 0.4652], ["N", 0.5, 0.3333, 0.4652], ["N", 0.6667, 0.6667, 0.4652], ["N", 0.8333, 1.0, 0.4652], ["N", 0.6667, 0.1667, 0.4652], ["N", 0.8333, 0.5, 0.4652], ["N", 0.0, 0.8333, 0.4652], ["N", 1.0, 0.3333, 0.4652], ["Ga", 0.1667, 0.6667, 0.4242], ["Ga", 0.3333, 1.0, 0.4242], ["Ga", 0.1667, 0.1667, 0.4242], ["Ga", 0.3333, 0.5, 0.4242], ["Ga", 0.5, 0.8333, 0.4242], ["Ga", 0.5, 0.3333, 0.4242], ["Ga", 0.6667, 0.6667, 0.4242], ["Ga", 0.8333, 1.0, 0.4242], ["Ga", 0.6667, 0.1667, 0.4242], ["Ga", 0.8333, 0.5, 0.4242], ["Ga", 0.0, 0.8333, 0.4242], ["Ga", 1.0, 0.3333, 0.4242], ["N", 0.0, 0.5, 0.4108], ["N", 0.1667, 0.8333, 0.4108], ["N", 0.0, 0.0, 0.4108], ["N", 0.1667, 0.3333, 0.4108], ["N", 0.3333, 0.6667, 0.4108], ["N", 0.3333, 0.1667, 0.4108], ["N", 0.5, 0.5, 0.4108], ["N", 0.6667, 0.8333, 0.4108], ["N", 0.5, 0.0, 0.4108], ["N", 0.6667, 0.3333, 0.4108], ["N", 0.8333, 0.6667, 0.4108], ["N", 0.8333, 0.1667, 0.4108], ["Ga", 0.0, 0.5, 0.3698], ["Ga", 0.1667, 0.8333, 0.3698], ["Ga", 0.0, 0.0, 0.3698], ["Ga", 0.1667, 0.3333, 0.3698], ["Ga", 0.3333, 0.6667, 0.3698], ["Ga", 0.3333, 0.1667, 0.3698], ["Ga", 0.5, 0.5, 0.3698], ["Ga", 0.6667, 0.8333, 0.3698], ["Ga", 0.5, 0.0, 0.3698], ["Ga", 0.6667, 0.3333, 0.3698], ["Ga", 0.8333, 0.6667, 0.3698], ["Ga", 0.8333, 0.1667, 0.3698], ["N", 0.1667, 0.6667, 0.3564], ["N", 0.3333, 1.0, 0.3564], ["N", 0.1667, 0.1667, 0.3564], ["N", 0.3333, 0.5, 0.3564], ["N", 0.5, 0.8333, 0.3564], ["N", 0.5, 0.3333, 0.3564], ["N", 0.6667, 0.6667, 0.3564], ["N", 0.8333, 1.0, 0.3564], ["N", 0.6667, 0.1667, 0.3564], ["N", 0.8333, 0.5, 0.3564], ["N", 0.0, 0.8333, 0.3564], ["N", 1.0, 0.3333, 0.3564], ["H", 0.3333, 1.0, 0.3351], ["H", 0.1667, 0.1667, 0.3351], ["H", 0.3333, 0.5, 0.3351], ["H", 0.5, 0.8333, 0.3351], ["H", 0.6667, 0.6667, 0.3351], ["H", 0.6667, 0.1667, 0.3351], ["H", 0.8333, 0.5, 0.3351], ["H", 0.0, 0.8333, 0.3351], ["H", 1.0, 0.3333, 0.3351], ["Ga", 0.9962, 0.5174, 0.0019], ["Ga", 0.1486, 0.8158, 0.9996], ["Ga", 0.0054, 0.0026, 0.003], ["Ga", 0.1652, 0.3424, 0.999], ["Ga", 0.3408, 0.6724, 0.9974], ["Ga", 0.3262, 0.1661, 0.9992], ["Ga", 0.5029, 0.5046, 0.0031], ["Ga", 0.6753, 0.8352, 0.0001], ["Ga", 0.4942, 0.9989, 0.9971], ["Ga", 0.6594, 0.3326, 0.9991], ["Ga", 0.848, 0.6672, 0.0004], ["Ga", 0.836, 0.1677, 0.0019], ["N", 0.1755, 0.6679, 0.0144], ["N", 0.3225, 0.9938, 0.0109], ["N", 0.1667, 0.1755, 0.0136], ["N", 0.3347, 0.5054, 0.0134], ["N", 0.5064, 0.8377, 0.0118], ["N", 0.4952, 0.3301, 0.0138], ["N", 0.6769, 0.6696, 0.0134], ["N", 0.8369, 0.0021, 0.0149], ["N", 0.6639, 0.1667, 0.0118], ["N", 0.8218, 0.4926, 0.015], ["N", 0.0006, 0.8369, 0.016], ["N", 0.9976, 0.3434, 0.0128], ["Ga", 0.1691, 0.6673, 0.0547], ["Ga", 0.3314, 0.9987, 0.053], ["Ga", 0.1675, 0.1686, 0.0543], ["Ga", 0.3326, 0.5011, 0.054], ["Ga", 0.5005, 0.8339, 0.0532], ["Ga", 0.4996, 0.3324, 0.0544], ["Ga", 0.6692, 0.6679, 0.0543], ["Ga", 0.8334, 0.9996, 0.055], ["Ga", 0.6657, 0.1667, 0.0534], ["Ga", 0.8311, 0.4985, 0.0552], ["Ga", 0.0002, 0.8336, 0.0556], ["Ga", 0.0002, 0.3351, 0.054], ["N", 0.0, 0.5, 0.0678], ["N", 0.1667, 0.8333, 0.0678], ["N", 0.0, 0.0, 0.0678], ["N", 0.1667, 0.3333, 0.0678], ["N", 0.3333, 0.6667, 0.0678], ["N", 0.3333, 0.1667, 0.0678], ["N", 0.5, 0.5, 0.0678], ["N", 0.6667, 0.8333, 0.0678], ["N", 0.5, 0.0, 0.0678], ["N", 0.6667, 0.3333, 0.0678], ["N", 0.8333, 0.6667, 0.0678], ["N", 0.8333, 0.1667, 0.0678], ["Ga", 0.0, 0.5, 0.1087], ["Ga", 0.1667, 0.8333, 0.1087], ["Ga", 0.0, 0.0, 0.1087], ["Ga", 0.1667, 0.3333, 0.1087], ["Ga", 0.3333, 0.6667, 0.1087], ["Ga", 0.3333, 0.1667, 0.1087], ["Ga", 0.5, 0.5, 0.1087], ["Ga", 0.6667, 0.8333, 0.1087], ["Ga", 0.5, 0.0, 0.1087], ["Ga", 0.6667, 0.3333, 0.1087], ["Ga", 0.8333, 0.6667, 0.1087], ["Ga", 0.8333, 0.1667, 0.1087], ["N", 0.1667, 0.6667, 0.1221], ["N", 0.3333, 1.0, 0.1221], ["N", 0.1667, 0.1667, 0.1221], ["N", 0.3333, 0.5, 0.1221], ["N", 0.5, 0.8333, 0.1221], ["N", 0.5, 0.3333, 0.1221], ["N", 0.6667, 0.6667, 0.1221], ["N", 0.8333, 1.0, 0.1221], ["N", 0.6667, 0.1667, 0.1221], ["N", 0.8333, 0.5, 0.1221], ["N", 0.0, 0.8333, 0.1221], ["N", 1.0, 0.3333, 0.1221], ["Ga", 0.1667, 0.6667, 0.1631], ["Ga", 0.3333, 1.0, 0.1631], ["Ga", 0.1667, 0.1667, 0.1631], ["Ga", 0.3333, 0.5, 0.1631], ["Ga", 0.5, 0.8333, 0.1631], ["Ga", 0.5, 0.3333, 0.1631], ["Ga", 0.6667, 0.6667, 0.1631], ["Ga", 0.8333, 1.0, 0.1631], ["Ga", 0.6667, 0.1667, 0.1631], ["Ga", 0.8333, 0.5, 0.1631], ["Ga", 0.0, 0.8333, 0.1631], ["Ga", 1.0, 0.3333, 0.1631], ["N", 0.0, 0.5, 0.1765], ["N", 0.1667, 0.8333, 0.1765], ["N", 0.0, 0.0, 0.1765], ["N", 0.1667, 0.3333, 0.1765], ["N", 0.3333, 0.6667, 0.1765], ["N", 0.3333, 0.1667, 0.1765], ["N", 0.5, 0.5, 0.1765], ["N", 0.6667, 0.8333, 0.1765], ["N", 0.5, 0.0, 0.1765], ["N", 0.6667, 0.3333, 0.1765], ["N", 0.8333, 0.6667, 0.1765], ["N", 0.8333, 0.1667, 0.1765], ["Ga", 0.0, 0.5, 0.2175], ["Ga", 0.1667, 0.8333, 0.2175], ["Ga", 0.0, 0.0, 0.2175], ["Ga", 0.1667, 0.3333, 0.2175], ["Ga", 0.3333, 0.6667, 0.2175], ["Ga", 0.3333, 0.1667, 0.2175], ["Ga", 0.5, 0.5, 0.2175], ["Ga", 0.6667, 0.8333, 0.2175], ["Ga", 0.5, 0.0, 0.2175], ["Ga", 0.6667, 0.3333, 0.2175], ["Ga", 0.8333, 0.6667, 0.2175], ["Ga", 0.8333, 0.1667, 0.2175], ["N", 0.1667, 0.6667, 0.2309], ["N", 0.3333, 1.0, 0.2309], ["N", 0.1667, 0.1667, 0.2309], ["N", 0.3333, 0.5, 0.2309], ["N", 0.5, 0.8333, 0.2309], ["N", 0.5, 0.3333, 0.2309], ["N", 0.6667, 0.6667, 0.2309], ["N", 0.8333, 1.0, 0.2309], ["N", 0.6667, 0.1667, 0.2309], ["N", 0.8333, 0.5, 0.2309], ["N", 0.0, 0.8333, 0.2309], ["N", 1.0, 0.3333, 0.2309], ["H", 0.3333, 1.0, 0.2522], ["H", 0.1667, 0.1667, 0.2522], ["H", 0.3333, 0.5, 0.2522], ["H", 0.5, 0.8333, 0.2522], ["H", 0.6667, 0.6667, 0.2522], ["H", 0.6667, 0.1667, 0.2522], ["H", 0.8333, 0.5, 0.2522], ["H", 0.0, 0.8333, 0.2522], ["H", 1.0, 0.3333, 0.2522], ["O", 0.4587, 0.589, 0.7274], ["N", 0.0551, 0.4891, 0.8427], ["Al", 0.436, 0.7329, 0.7335], ["La", 0.3409, 0.9181, 0.6899], ["O", 0.3665, 0.5456, 0.8212], ["La", 0.1805, 0.2376, 0.9275], ["O", 0.167, 0.2358, 0.8745], ["La", 0.0728, 0.0895, 0.8358], ["O", 0.1423, 0.7606, 0.9125], ["O", 0.0103, 0.9899, 0.9642], ["La", 0.4431, 0.2458, 0.6561], ["La", 0.8121, 0.3488, 0.6549], ["O", 0.098, 0.1948, 0.7138], ["O", 0.8402, 0.1693, 0.6312], ["O", 0.2478, 0.7519, 0.8083], ["O", 0.49, 0.0185, 0.9594], ["O", 0.8069, 0.655, 0.6256], ["O", 0.6255, 0.2962, 0.6245], ["O", 0.2184, 0.3253, 0.6223], ["La", 0.6869, 0.4295, 0.899], ["O", 0.4151, 0.0444, 0.7309], ["O", 0.9288, 0.0375, 0.917], ["O", 0.5123, 0.51, 0.9652], ["O", 0.1483, 0.3615, 0.9613], ["O", 0.846, 0.1368, 0.9641], ["Al", 0.6749, 0.9324, 0.7477], ["O", 0.9219, 0.6254, 0.8146], ["La", 0.909, 0.8014, 0.7807], ["La", 0.1258, 0.7821, 0.8496], ["La", 0.7268, 0.6527, 0.8437], ["O", 0.7459, 0.3209, 0.8265], ["O", 0.6058, 0.9203, 0.9139], ["O", 0.507, 0.5078, 0.625], ["Al", 0.4865, 0.3533, 0.9508], ["O", 0.895, 0.9788, 0.6795], ["O", 0.6131, 0.3803, 0.686], ["O", 0.9832, 0.1507, 0.7974], ["La", 0.1199, 0.5485, 0.9381], ["La", 0.987, 0.2302, 0.7512], ["O", 0.7509, 0.6684, 0.9142], ["O", 0.3275, 0.3864, 0.6714], ["La", 0.336, 0.3397, 0.7205], ["La", 0.457, 0.7907, 0.8329], ["O", 0.574, 0.8807, 0.7151], ["La", 0.472, 0.5343, 0.777], ["Al", 0.8887, 0.4824, 0.8374], ["O", 0.5638, 0.1029, 0.676], ["N", 0.8663, 0.6389, 0.7489], ["La", 0.9671, 0.7886, 0.9311], ["La", 0.7638, 0.1138, 0.8118], ["La", 0.4763, 0.1423, 0.8479], ["La", 0.3725, 0.4518, 0.8671], ["La", 0.6829, 0.928, 0.6676], ["La", 0.6968, 0.1701, 0.9353], ["La", 0.1483, 0.5165, 0.7977], ["La", 0.0769, 0.1797, 0.6609], ["La", 0.6933, 0.5984, 0.7117], ["O", 0.6803, 0.6066, 0.7984], ["La", 0.0227, 0.8305, 0.6509], ["N", 0.2224, 0.0489, 0.6789], ["Al", 0.3427, 0.4804, 0.6402], ["O", 0.874, 0.3579, 0.7008], ["O", 0.5503, 0.4041, 0.8579], ["O", 0.8852, 0.3807, 0.9164], ["O", 0.6464, 0.6953, 0.6721], ["O", 0.6956, 0.8799, 0.8307], ["O", 0.16, 0.6756, 0.6774], ["N", 0.2092, 0.8282, 0.6275], ["N", 0.9966, 0.6654, 0.9723], ["O", 0.2787, 0.7358, 0.736], ["O", 0.8706, 0.1311, 0.8567], ["Al", 0.6598, 0.6627, 0.6375], ["O", 0.8273, 0.9195, 0.7472], ["O", 0.6374, 0.34, 0.9591], ["O", 0.131, 0.9353, 0.7622], ["O", 0.7165, 0.8385, 0.9619], ["O", 0.9643, 0.4264, 0.7641], ["O", 0.5182, 0.0201, 0.8135], ["O", 0.544, 0.6828, 0.8762], ["O", 0.2304, 0.3879, 0.7621], ["O", 0.6679, 0.8157, 0.6238], ["O", 0.365, 0.8898, 0.8661], ["La", 0.028, 0.5904, 0.7205], ["O", 0.9411, 0.7289, 0.6948], ["La", 0.5348, 0.6692, 0.9297], ["La", 0.0049, 0.3396, 0.8782], ["N", 0.5539, 0.3895, 0.7487], ["O", 0.244, 0.0262, 0.8327], ["O", 0.8561, 0.5562, 0.8675], ["O", 0.2238, 0.4706, 0.9065], ["La", 0.7638, 0.9232, 0.8803], ["Al", 0.1815, 0.658, 0.6413], ["Al", 0.8632, 0.9981, 0.9513], ["O", 0.7238, 0.1054, 0.7574], ["O", 0.3306, 0.2042, 0.9611], ["O", 0.3439, 0.6864, 0.9583], ["N", 0.3217, 0.6267, 0.6301], ["La", 0.0334, 0.9526, 0.7174], ["O", 0.9472, 0.8646, 0.8551], ["La", 0.6309, 0.2215, 0.7211], ["O", 0.5503, 0.1632, 0.897], ["La", 0.3318, 0.9324, 0.7732], ["La", 0.3919, 0.9152, 0.9145], ["La", 0.7519, 0.4445, 0.7781], ["O", 0.033, 0.0168, 0.6249], ["O", 0.0122, 0.5168, 0.6277], ["O", 0.4518, 0.3871, 0.9163], ["O", 0.5269, 0.7962, 0.7669]]}, "definitions": "The barrier for holes is the channel's valence edge less the insulator's, and that for electrons is the insulator's conduction edge less the channel's. By our own rule, the glass's valence edge passes over one filled level for every 20 anions, which in oxides usually puts it 0.2 to 0.7 eV under the highest, and with nitrogen can put it further. Its conduction edge passes over up to as many empty levels that are spread over fewer than ten atoms.", "run_times": ["r²SCAN and HSE06 on the channel's crystal (4 atoms): 11 s on 16 vCPUs (Intel Xeon).", "melt, quench and vibrations of the glass with PET-MAD, 6 runs (97 atoms): 1,445 to 1,793 s each on 4 vCPUs (AMD EPYC).", "r²SCAN relaxation of the glass in the DFT code, 6 runs (97 atoms): 278 to 640 s each on 16 vCPUs (AMD EPYC, Intel Xeon).", "levels of the glass in the DFT code, once with HSE06 and twice with dielectric-dependent PBE0, 6 runs (97 atoms): 256 to 972 s each on 16 vCPUs (AMD EPYC, Intel Xeon).", "melt and quench of the insulator on the channel with PET-MAD, 10 runs (276 atoms): 503 to 1,625 s each on 16 vCPUs (AMD EPYC, Intel Xeon).", "r²SCAN relaxation of the stack in the DFT code, 10 runs (366 atoms): 636 to 1,813 s each on 16 vCPUs (Intel Xeon)."]}